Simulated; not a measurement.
{"formula": "Ca6Te5Se", "space_group": "C2/m", "property": "surface energy and band edges", "of": {"face": "(1 0 -1)", "termination": "Ca, with Ca4Te5Se at 0.09 Å beneath it as cut"}, "method": {"name": "r²SCAN+rVV10 on a slab, with HSE06 for the band edges that are marked so", "program": "dft", "known_error": "In our tests on ten faces, ionisation energies were on average 0.4 eV off in HSE06 and 0.8 in r²SCAN, and up to 1.1 and 1.7 too low (MgO), and seven faces' affinities 0.3 and 0.4 eV off on average, and up to 0.9 and 1.2; the surface energy is untested."}, "notes": ["The cut breaks 8.5 Ca–Te (3.13 to 3.23 Å) and 1.7 Ca–Se (3.04 Å) bonds per nm², for the two new faces together.", "The slab is bare and stoichiometric. A learned potential (PET-OMat) chose its cut and starting positions, from which r²SCAN+rVV10 relaxed it, with its middle held. A reconstruction may have been missed.", "The remaining notes are on the crystal's structure and ground state.", "The gap in r²SCAN+rVV10 is typically 20 to 30% too narrow, by our tests.", "With spin–orbit coupling a gap in r²SCAN+rVV10 is usually too narrow, so it needn't be nearer the real one than the gap without."], "structure": {"cell": {"a": 7.69, "b": 13.314, "c": 7.684, "beta": 109.51}, "sites": [["Ca", "4i", 0.2599, 0, 0.7449], ["Ca", "8j", 0.2421, 0.3391, 0.7439], ["Te", "2a", 0, 0, 0], ["Te", "4g", 0, 0.3307, 0], ["Te", "4h", 0, 0.1664, 0.5], ["Se", "2d", 0, 0.5, 0.5]], "relaxed_in": "r²SCAN+rVV10", "starting_structure": "a calculated one from the Alexandria database", "slab": {"atoms": 72, "thickness_A": 18.8, "surface_cell": {"a": 8.87, "b": 13.31, "gamma": 90.0}}}, "values": {"surface_energy_J_per_m2": 0.47, "ionisation_energy_eV": 4.74, "electron_affinity_eV": 2.83, "ionisation_energy_hse06_eV": 4.92, "electron_affinity_hse06_eV": 2.6, "gap_at_face_eV": 1.91, "tensile_surface_stress_averaged_over_directions_N_per_m": 0.8, "outer_atoms_move_out_from_slab_middle_A": {"Ca": -0.16}}, "ground_state": {"method": "r²SCAN+rVV10", "program": "dft", "energy_above_hull_meV_per_atom": 13, "magnetic_order": "none"}, "notes_on_the_results": {"notes": ["The values leave out spin–orbit coupling, which takes the crystal's gap from 1.91 to 1.66 eV, and can move both band edges."]}, "run_times": {"this_property": ["The learned potential PET-OMat, first guess at the structure, which DFT may not use (12 atoms): 10 s on 4 vCPUs (AMD EPYC).", "The learned potential PET-OMat, screening and relaxations of candidate slabs, 3 runs (at most 128 atoms): from 27 s (1 face) to 4.9 min (17 faces) on 16 vCPUs (AMD EPYC), summing to 6.0 min.", "r²SCAN+rVV10 relaxation in a fixed cell, 6 runs (cell with vacuum): from 18 s (24 atoms, 9 k-points, 4 steps) to 89 s (72 atoms, 4 k-points, 5 steps) on 16 vCPUs (AMD EPYC), summing to 5.2 min.", "r²SCAN+rVV10 single point, 8 runs (cell with vacuum): from 11 s (24 atoms, 9 k-points) to 68 s (72 atoms, 6 k-points) on 16 vCPUs (AMD EPYC), summing to 4.1 min.", "r²SCAN+rVV10 single point, 4 runs: from 33 s (24 atoms, 4 k-points, cell with vacuum) to 53 s (12 atoms, 48 k-points) on 4 vCPUs, summing to 2.9 min.", "r²SCAN+rVV10 single point with band energies, 3 runs (cell with vacuum): from 51 s (36 atoms, 9 k-points, bands at 20 k-points) to 2.7 min (72 atoms, 6 k-points, bands at 14 k-points) on 16 vCPUs (AMD EPYC), summing to 6.0 min.", "r²SCAN+rVV10 single point with band energies (12 atoms, 3×3×3 k-mesh, bands at 1 k-point): 15 s on 4 vCPUs (AMD EPYC).", "HSE06 single point with band energies, 2 runs (12 atoms, 3×3×3 k-mesh): 18 s (bands at 3 k-points) and 18 s (bands at 1 k-point) on 16 vCPUs (AMD EPYC).", "HSE06 single point, 3 runs (cell with vacuum): from 46 s (24 atoms, 4 k-points) to 97 s (48 atoms, 2 k-points) on 16 vCPUs (AMD EPYC), summing to 4.0 min.", "Together these used 7.1 vCPU-hours.", "These runs were for 3 cuts of its faces together."]}}